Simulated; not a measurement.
{"formula": "TlBiTe2", "space_group": "R-3m", "property": "relaxed structure and ground state", "method": {"name": "OFR2", "program": "VASP 6.6.1", "in_general": "The crystal is relaxed with density functional theory in VASP, a plane-wave PAW code, using OFR2, a meta-GGA functional that takes the density's Laplacian in place of the orbitals' kinetic energy, with spin. DFT starts from a learned potential's guess (PET-MAD or PET-OMat) where that lies near the starting structure, and from the starting structure too where the guess goes far. A few collinear magnetic orders are tried wherever a moment survives, and the relaxation keeps the starting symmetry unless such an order lowers it. All this is at 0 K, for perfectly ordered crystals, without zero-point energy, spin–orbit coupling, a Hubbard U or long-range dispersion forces. VASP gives the energies, forces and stresses, and our own optimiser moves the atoms and the cell, with the stress corrected for the finite cutoff. In our tests 14 of 17 magnets with up to four atoms gave a result, for 4 to 38 core-hours each, and most larger ones hadn't after three hours on 16 CPUs. Its stress missed its energy's slope by enough to move the volumes of elemental H, Mn and Fe by 4 to 5%, and its forces on Zr were noisy by up to 0.08 eV/Å. Two elements that it doesn't take here converged in it to energies that seem too low by over 0.1 eV per atom, and a compound could do the same.", "caveats": ["Spin–orbit coupling, which is left out, may narrow or close this gap. In our tests on 266 insulators with bismuth, pooled over methods from PBE and r²SCAN to hybrids and G₀W₀, it took 0.45 eV off the gap in the median, and up to 1.7.", "In our tests this functional took one or more elements, which it isn't run on, to energies that seem too low by over 0.1 eV per atom. A compound could do the same."]}, "structure": {"cell": {"a": 4.503, "c": 23.357}, "sites": [["Tl", "3a", 0, 0, 0], ["Bi", "3b", 0, 0, 0.5], ["Te", "6c", 0, 0, 0.2419]], "relaxed_in": "OFR2", "starting_structure": "a calculated one from the Materials Project", "before_relaxation": {"space_group": "R-3m", "cell": {"a": 4.553, "c": 23.891}, "sites": [["Tl", "3a", 0, 0, 0], ["Bi", "3b", 0, 0, 0.5], ["Te", "6c", 0, 0, 0.2407]]}}, "values": {"volume_Å3_per_atom": 34.18, "density_g_per_cm3": 8.12, "formation_energy_eV_per_atom": -0.326, "band_gap_eV": 0.47, "least_direct_gap_eV": 0.47, "magnetic_order": "none"}, "measured": ["Measured at an unlisted temperature: a = 4.527 Å and c = 23.118 Å (Hockings and White, Acta Crystallographica 14, 328, 1961; COD 2310403). The relaxed volume is the same. Only the cell is compared, since that entry's coordinates are uncertain."], "notes_on_the_results": {"notes": ["Relaxed TlBiTe₂: space group R-3m, 4 atoms in the primitive cell, 34.18 Å³ per atom, 8.12 g/cm³", "Neighbours: Tl has 6 Te at 3.36 Å [TlTe₆ octahedron, angles 84 to 96°]. Bi has 6 Te at 3.14 Å [BiTe₆ octahedron]. Te has 3 Bi at 3.14 Å and 3 Tl at 3.36 Å.", "Formation energy: −0.326 eV per atom, from hcp Tl (space group P6_3/mmc), rhombohedral Bi (space group R-3m) and trigonal Te (space group P3_121).", "Magnetism: no moments survive from a start with parallel spins.", "Band gap (OFR2): 0.47 eV, direct, at Γ. The valence bands are as high at a point near k = (0.12, 0, 1.14), to within 0.01 eV. Spin–orbit coupling, which is left out, may narrow or close this gap. In our tests on 266 insulators with bismuth, pooled over methods from PBE and r²SCAN to hybrids and G₀W₀, it took 0.45 eV off the gap in the median, and up to 1.7. Here k is in the reciprocal axes of the conventional cell."]}, "run_times": {"this_calculation": ["VASP, OFR2 single point (4 atoms, 32 k-points, spin-polarised, light settings): 99 s on 4 vCPUs (AMD EPYC).", "The learned potential PET-OMat, finite-difference Hessian to precondition DFT's relaxation, 2 runs (4 atoms): 8 to 11 s each on 4 vCPUs.", "VASP, OFR2 relaxation (4 atoms, 64 k-points, 5 steps): 4.5 min on 4 vCPUs (Intel Xeon).", "VASP, OFR2 relaxation (4 atoms, 196 k-points, 3 steps): 3.3 min on 16 vCPUs (AMD EPYC).", "VASP, OFR2 single point with band energies (4 atoms, 196 k-points, bands at 139 k-points): 3.3 min on 4 vCPUs (Intel Xeon).", "Together these used 93 vCPU-minutes."]}}